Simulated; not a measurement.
{"formula": "LiNb3O8", "space_group": "Cm", "property": "second-order optical susceptibility", "method": {"name": "r²SCAN perturbation theory to third order, for the electrons at low frequency with the ions held", "program": "The DFT code, with our own scripts for the figures over directions", "known_error": "In our tests on 17 crystals with gaps over 1.5 eV in r²SCAN, a main entry was typically 15% from the one measured with infrared light and at worst 3 times it, in NaNO₂, and small entries were far rougher."}, "notes": ["The response has local fields but no excitons, and keeps r²SCAN's own gap, which is about 2.8 eV on its k-mesh, though a mesh can miss the band edges.", "d is half of χ⁽²⁾, in Voigt's notation with x along a, y along b and z normal to both. Symmetry, and Kleinman's at low frequency, gives the entries that aren't listed, and all change sign in the inverted crystal.", "A powder's d is Kurtz and Perry's root mean square over orientations, which ignores phase matching. The largest d is a size, without its sign.", "The remaining notes are on the crystal's structure and ground state.", "The gap in r²SCAN is typically 20 to 30% too narrow, by our tests."], "structure": {"cell": {"a": 12.977, "b": 3.835, "c": 6.747, "beta": 107.84}, "sites": [["Li", "2a", 0, 0, 0], ["Nb", "2a", 0.0806, 0, 0.5609], ["Nb", "2a", 0.2819, 0, 0.0128], ["Nb", "2a", 0.3826, 0, 0.6104], ["O", "2a", 0.0473, 0, 0.2917], ["O", "2a", 0.1336, 0, 0.9101], ["O", "2a", 0.2365, 0, 0.6327], ["O", "2a", 0.3168, 0, 0.3038], ["O", "2a", 0.4239, 0, 0.9029], ["O", "2a", 0.5433, 0, 0.5917], ["O", "2a", 0.8038, 0, 0.9876], ["O", "2a", 0.9201, 0, 0.6017]], "relaxed_in": "r²SCAN", "starting_structure": "a calculated one from the Alexandria database"}, "values": {"powder_d_pm_per_V": 3.33, "largest_d_with_pump_and_harmonic_polarised_alike_pm_per_V": 4.94, "light_polarised_for_that_d": "at θ = 89° from z and φ = 39° from x", "d_pm_per_V": {"d11": 4.17, "d12": 3.23, "d33": 1.65, "d32": -1.36, "d31": 1.05, "d13": 0.4}, "refractive_indices_for_light_polarised": {"at θ = 88° from z and φ = 0° from x": 2.031, "at θ = 2° from z and φ = 180° from x": 2.155, "along b": 2.188}, "miller_ratio_pm_per_V": 0.076}, "ground_state": {"method": "r²SCAN", "program": "dft", "energy_above_hull_meV_per_atom": 63, "magnetic_order": "none"}, "notes_on_the_results": {"notes": ["Miller's ratio is the powder's d over the cube of the mean linear susceptibility. The run bounds its own numerical error at 0.01 pm/V in an entry of d.", "The remaining notes are on the crystal's structure and ground state.", "The crystal lies 63 meV per atom above another structure of this formula, a measured one (COD 9015591) in space group P2_1/c."]}, "run_times": {"this_property": ["r²SCAN DFPT Raman tensors and χ⁽²⁾ with their ground state (12 atoms, 144 k-points, further k-points of its own for the field's response): 61 s on 16 vCPUs (Intel Xeon)."]}}